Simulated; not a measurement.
{"formula": "La3Au2Ge4", "space_group": "C2/m", "property": "Mössbauer parameters", "of": {"nucleus": "197Au"}, "method": {"name": "r²SCAN", "program": "dft", "known_error": "Those of linear gold(I) were 11 to 38% too small, and those of square-planar gold(III) up to 1.9 mm/s off, most of all where the measured one is near zero."}, "notes": ["Spin–orbit coupling is left out, which can move the gradients at and beside Au. In our tests it moved some heavy elements' by next to nothing, and Bi's in Bi₂Se₃ by over half.", "The line was fitted to shifts from −1.47 to +2.45 mm/s, so one outside that range may be further off."], "values": {"sites": {"Au": {"isomer_shift_mm_per_s": null, "quadrupole_splitting_mm_per_s": 3.07, "Vzz_1e21_V_per_m2": 28.9, "asymmetry": 0.11, "Vzz_axis": "at 85° to its shortest bond (to Ge)"}}}, "structure": {"cell": {"a": 11.449, "b": 4.432, "c": 8.654, "beta": 100.92}, "sites": [["La", "2a", 0, 0, 0], ["La", "4i", 0.3366, 0, 0.3305], ["Au", "4i", 0.3841, 0, 0.7164], ["Ge", "4i", 0.0526, 0, 0.3853], ["Ge", "4i", 0.2856, 0, 0.954]], "relaxed_in": "r²SCAN", "starting_structure": "a calculated one from the Alexandria database"}, "ground_state": {"method": "r²SCAN", "program": "dft", "energy_above_hull_meV_per_atom": 0, "magnetic_order": "none"}, "notes_on_the_results": {"notes": ["The parameters are for atoms at rest. Velocities are for the γ ray of 77.3 keV. The splitting has the sign of eQVzz, for the ground level's tabulated quadrupole moment Q of +547 mb (Stone, IAEA, INDC(NDS)-0833, 2021).", "At Au the isomer shift comes out as +3.90 mm/s.", "By Löwdin's projections in the DFT code, Au's d orbitals hold 9.55 electrons, and dxy + dx²−y² − (dxz + dyz)/2 − dz² is −0.07, with z along the axis of Vzz. These counts move charge from anions to cations, so they compare only between sites with like neighbours, and to about 0.03 electron. A positive imbalance makes Vzz more positive, but uneven p orbitals, which aren't counted, often outweigh it.", "The isomer shift is against a source in Pt, from the density at the nucleus by a straight line that is fitted to the measured shifts of 12 sites. It misses those by nearly a fifth of their range, so the shift isn't given as a value."]}, "run_times": {"this_property": ["r²SCAN single point with electric field gradients (9 atoms, 1,920 k-points): 2.6 min on 16 vCPUs (Intel Xeon).", "r²SCAN single point with electric field gradients on a coarser k-mesh as a check (9 atoms, 960 k-points): 76 s on 4 vCPUs (Intel Xeon).", "r²SCAN single point (9 atoms, 450 k-points): 16 s on 16 vCPUs (AMD EPYC).", "Together these used 50 vCPU-minutes."]}}